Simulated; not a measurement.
{"material": "amorphous SiO₂/largely crystalline HfO₂ with an oxide layer of 50% Ga and 50% Lu", "family": "dipole layers between amorphous silica and largely crystalline hafnia", "design": {"dopant": "Ga", "codopant": "Lu", "share": 50}, "added_cations_1e14_per_cm2": {"Ga": 3.63, "Lu": 3.63}, "method": "Learned potentials made this structure. NEP89 quenched the two films, and PET-MAD relaxed them, and then, with every mass set to 25 u, melted the middle of the stack at 5000 K, held it at 3200 K for 4.5 ps, cooled it to 1400 K in 9 ps and then to 100 K, and relaxed it. r²SCAN at 500 eV (PAW, Γ point, dipole correction) then relaxed it for up to 12 steps, towards 0.12 eV/Å. Atoms tagged 0 stayed where the potentials put them, and those tagged 2 moved as one body. The undoped stacks' and crystalline oxides' values were calculated beforehand in the DFT code, with the same PAW files. A threshold shift is the vacuum step of a blank, which is the same stack with a layer of HfO₂, less this stack's.", "check_against_measurements": "This method missed its check: for six elements, differences between mean shifts were 0.32 V off, where 0.25 was allowed and predicting no change gives 0.44. That supports a large change's direction, and not its size. The other quantities are unchecked. No measured shift was compared for Ga. No measured shift was compared for Lu.", "limits": "There is no silicon channel, gate metal or fixed charge, and the layer was put at the interface by hand. The potentials have no explicit long-range electrostatics. PET-MAD's energies favour large dipoles more than r²SCAN's do, so it probably exaggerates differences between layers. The slab's free faces can set its gap. The melt's height is fixed by an assumed volume for each oxide, which the added thickness mostly repeats.", "note": "This is one small glass. Its step scatters from glass to glass by 0.6 to 1.2 V, depending on the layer, so only the mean of many is a prediction. A state's shares are as the DFT code divides it among the atoms, and another division would give other shares.", "zero_of_the_shifts": "The blank only adds HfO₂ to HfO₂, which should shift nothing, yet its vacuum step lies 0.26 ± 0.05 V from that of the stack with no layer, for an unknown cause. So the zero of these shifts is unsure by about that much, and those from the blank were mostly more negative than the measured ones.", "threshold_shift_of_all_cells_V": {"mean": 0.022, "standard_error": 0.071, "cells": 127, "mean_from_the_stack_with_no_layer": 0.288}, "r2SCAN": {"vacuum_step_hafnia_less_silica_eV": -1.615, "slab_gap_eV": 4.054, "highest_filled_state_shares": {"Si": 0.02, "O": 0.93, "Hf": 0.0, "Ga": 0.01, "Lu": 0.04}, "lowest_empty_state_shares": {"Si": 0.0, "O": 0.44, "Hf": 0.5, "Ga": 0.05, "Lu": 0.01}, "threshold_shift_V": 0.222, "largest_force_left_eV_per_angstrom": 0.074, "dopants": {"Ga": {"effective_coordination_number": 4.07, "oxygen_bond_angstrom": 1.879, "share_of_its_oxygens_on_Si": 0.24, "share_of_its_oxygens_on_Hf": 0.76}, "Lu": {"effective_coordination_number": 5.25, "oxygen_bond_angstrom": 2.216, "share_of_its_oxygens_on_Si": 0.2, "share_of_its_oxygens_on_Hf": 0.8}}, "Si_O_Si_bridges": 44, "oxygens_on_one_Si": 8, "O_O_bonds": 0}, "structure_from_the_learned_potentials": {"cell_angstrom": [10.5, 10.5, 29.0], "elements": "Si O O O O O O O O O Si Si O Si O O O O O Si O O Si Si Si O O Si O O O O O Si Si Si Si O O O Si O Si O O Si O Si O O O O O O O Si Si O O Si O Si Si O O Si O O O O O Si Hf Hf O Hf Hf O O O Hf O Hf O O O O O O O O O O O Hf Hf O O O O O O O O O O O Hf O O O Hf O Hf Hf O Hf O O Hf O Hf Hf O O Hf O O Hf O O Hf Hf O Hf O O O Hf O Hf O O Hf Ga O Ga O O Lu O Ga Lu O O Ga Lu O O O O O O Lu", "tags": "01001000000011111010000110011010001111010101011010101011001001100001111011121212221222222221112211222112122112121211121212221112211121211112122111111111111111111111", "positions_angstrom": [[1.001, 0.464, 6.374], [0.602, 9.456, 10.512], [0.733, 9.462, 5.747], [10.414, 1.648, 6.033], [5.548, 2.265, 14.189], [9.079, 9.995, 8.711], [3.467, 5.588, 7.586], [7.79, 6.24, 5.386], [2.524, 7.428, 5.761], [0.857, 7.606, 7.699], [3.625, 1.691, 6.838], [9.263, 5.832, 5.969], [9.107, 0.686, 12.067], [5.694, 9.344, 11.342], [5.626, 4.972, 14.248], [3.241, 6.392, 10.99], [5.925, 5.692, 11.605], [1.061, 4.887, 7.936], [1.144, 7.383, 12.213], [0.24, 6.236, 8.329], [2.949, 3.075, 7.324], [9.174, 3.035, 8.066], [0.988, 7.881, 6.096], [7.384, 4.926, 11.553], [1.638, 6.197, 11.212], [4.939, 6.402, 5.438], [7.831, 2.153, 6.008], [9.39, 1.876, 11.074], [0.618, 6.314, 9.927], [4.55, 7.909, 7.518], [4.694, 2.035, 10.169], [6.599, 3.22, 8.066], [0.977, 0.293, 7.98], [2.572, 4.368, 8.199], [5.619, 3.61, 13.319], [0.074, 10.47, 9.3], [1.164, 3.269, 12.363], [7.22, 9.096, 10.604], [10.41, 6.859, 5.376], [5.002, 8.062, 12.022], [3.802, 6.824, 6.553], [8.068, 2.261, 10.214], [9.294, 2.764, 6.442], [7.766, 4.726, 9.947], [5.089, 1.95, 6.17], [4.82, 6.725, 11.123], [3.064, 4.073, 9.724], [7.906, 3.385, 9.043], [10.131, 3.077, 11.864], [3.947, 0.714, 8.071], [6.237, 10.334, 12.468], [9.305, 6.053, 7.593], [10.487, 1.409, 9.978], [6.349, 5.993, 7.548], [1.35, 2.911, 13.913], [3.638, 3.042, 10.902], [7.565, 9.588, 9.042], [6.233, 4.165, 5.611], [1.375, 4.89, 12.127], [6.339, 5.727, 5.941], [6.504, 0.295, 8.816], [4.974, 0.683, 9.307], [0.482, 8.905, 12.072], [2.498, 0.951, 5.926], [7.126, 8.416, 8.023], [6.422, 2.822, 6.479], [9.533, 4.225, 5.716], [8.546, 5.699, 12.295], [5.444, 7.188, 9.732], [2.239, 2.426, 11.469], [4.626, 9.953, 10.308], [5.906, 7.376, 8.253], [1.574, 3.261, 19.496], [10.222, 0.761, 17.878], [0.185, 5.104, 15.341], [8.647, 7.157, 23.195], [5.085, 8.372, 19.579], [1.644, 8.411, 21.611], [5.052, 9.54, 17.966], [1.647, 0.437, 21.805], [3.396, 9.823, 22.094], [5.146, 8.411, 21.613], [1.259, 3.419, 15.81], [10.399, 6.007, 23.619], [3.396, 3.2, 23.566], [8.646, 5.685, 21.809], [10.396, 8.447, 23.567], [5.145, 3.161, 21.609], [6.892, 3.199, 23.565], [6.896, 8.45, 23.57], [3.398, 0.76, 23.619], [1.761, 4.68, 17.745], [3.3, 2.051, 19.295], [8.758, 9.692, 18.005], [3.397, 4.572, 22.094], [10.396, 9.822, 22.097], [7.887, 9.778, 14.311], [10.311, 9.604, 19.97], [10.397, 3.199, 23.564], [6.895, 0.76, 23.624], [1.647, 3.162, 21.61], [10.312, 4.223, 19.941], [10.457, 2.423, 16.798], [3.397, 6.01, 23.622], [3.479, 9.571, 20.038], [8.646, 8.412, 21.613], [5.148, 0.436, 21.805], [1.267, 9.305, 15.355], [0.688, 1.594, 19.347], [5.145, 5.686, 21.806], [3.567, 7.259, 18.632], [6.896, 9.822, 22.099], [5.508, 1.736, 18.182], [1.648, 7.157, 23.193], [6.848, 5.753, 18.078], [2.808, 2.324, 16.559], [8.844, 8.221, 19.416], [8.645, 0.435, 21.81], [6.734, 7.052, 19.556], [5.147, 1.907, 23.193], [8.438, 1.729, 18.7], [8.646, 1.908, 23.194], [5.146, 7.157, 23.195], [6.895, 6.01, 23.619], [2.545, 7.881, 15.959], [4.995, 3.2, 19.473], [1.168, 9.63, 13.365], [10.397, 0.76, 23.62], [1.648, 1.909, 23.192], [8.529, 4.651, 17.888], [10.139, 10.312, 15.987], [3.484, 0.846, 17.567], [6.895, 4.573, 22.094], [3.952, 10.32, 15.784], [10.397, 4.573, 22.094], [6.85, 9.64, 19.925], [3.344, 4.508, 19.982], [5.734, 6.727, 16.668], [6.951, 0.356, 18.277], [1.649, 5.687, 21.803], [8.552, 8.892, 15.934], [3.392, 8.45, 23.565], [8.646, 3.161, 21.611], [4.394, 8.352, 16.323], [8.651, 3.454, 19.437], [8.335, 7.266, 17.535], [8.143, 9.783, 12.539], [9.453, 8.465, 12.439], [6.888, 4.149, 19.86], [10.124, 5.968, 17.23], [0.051, 7.216, 18.962], [6.25, 6.594, 14.768], [5.848, 0.242, 14.579], [4.359, 3.67, 12.203], [6.959, 10.328, 16.416], [3.343, 5.48, 18.308], [1.644, 8.661, 19.361], [1.738, 10.162, 17.604], [6.984, 3.582, 12.385], [8.031, 7.033, 14.872], [10.381, 7.859, 15.513], [5.396, 8.279, 14.651], [4.997, 4.653, 18.058], [9.773, 6.45, 13.745]]}, "structure_after_r2SCAN": {"cell_angstrom": [10.5, 10.5, 29.0], "elements": "Si O O O O O O O O O Si Si O Si O O O O O Si O O Si Si Si O O Si O O O O O Si Si Si Si O O O Si O Si O O Si O Si O O O O O O O Si Si O O Si O Si Si O O Si O O O O O Si Hf Hf O Hf Hf O O O Hf O Hf O O O O O O O O O O O Hf Hf O O O O O O O O O O O Hf O O O Hf O Hf Hf O Hf O O Hf O Hf Hf O O Hf O O Hf O O Hf Hf O Hf O O O Hf O Hf O O Hf Ga O Ga O O Lu O Ga Lu O O Ga Lu O O O O O O Lu", "tags": "01001000000011111010000110011010001111010101011010101011001001100001111011121212221222222221112211222112122112121211121212221112211121211112122111111111111111111111", "positions_angstrom": [[1.001, 0.464, 6.374], [0.556, 9.518, 10.528], [0.733, 9.462, 5.747], [10.414, 1.648, 6.033], [5.397, 2.448, 14.239], [9.079, 9.995, 8.711], [3.467, 5.588, 7.586], [7.79, 6.24, 5.386], [2.524, 7.428, 5.761], [0.857, 7.606, 7.699], [3.625, 1.691, 6.838], [9.263, 5.832, 5.969], [9.11, 0.827, 12.115], [5.659, 9.307, 11.282], [5.394, 5.2, 14.108], [3.128, 6.573, 10.911], [5.688, 5.524, 11.347], [1.061, 4.887, 7.936], [0.997, 7.479, 12.214], [0.24, 6.236, 8.329], [2.949, 3.075, 7.324], [9.174, 3.035, 8.066], [0.988, 7.881, 6.096], [7.23, 4.964, 11.489], [1.542, 6.318, 11.21], [4.939, 6.402, 5.438], [7.831, 2.153, 6.008], [9.357, 1.952, 11.037], [0.526, 6.36, 9.928], [4.55, 7.909, 7.518], [4.602, 1.967, 10.222], [6.599, 3.22, 8.066], [0.977, 0.293, 7.98], [2.572, 4.368, 8.199], [5.476, 3.754, 13.312], [0.054, 10.503, 9.291], [1.056, 3.392, 12.298], [7.227, 9.13, 10.615], [10.41, 6.859, 5.376], [5.084, 7.992, 12.03], [3.802, 6.824, 6.553], [8.002, 2.248, 10.202], [9.294, 2.764, 6.442], [7.77, 4.722, 9.94], [5.089, 1.95, 6.17], [4.727, 6.74, 11.045], [3.055, 4.075, 9.722], [7.906, 3.385, 9.043], [10.051, 3.246, 11.704], [3.947, 0.714, 8.071], [6.063, 10.448, 12.324], [9.305, 6.053, 7.593], [10.444, 1.447, 9.95], [6.349, 5.993, 7.548], [1.074, 3.075, 13.866], [3.552, 3.022, 10.906], [7.565, 9.588, 9.042], [6.233, 4.165, 5.611], [1.392, 4.976, 12.072], [6.339, 5.727, 5.941], [6.504, 0.295, 8.816], [4.953, 0.654, 9.314], [0.37, 9.014, 12.091], [2.498, 0.951, 5.926], [7.126, 8.416, 8.023], [6.422, 2.822, 6.479], [9.533, 4.225, 5.716], [8.246, 5.926, 12.224], [5.444, 7.305, 9.737], [2.124, 2.464, 11.478], [4.581, 9.856, 10.223], [5.906, 7.376, 8.253], [1.061, 3.592, 19.368], [9.746, 1.071, 17.797], [-0.231, 5.357, 15.246], [8.123, 7.52, 23.067], [4.601, 8.718, 19.471], [1.12, 8.774, 21.482], [4.576, 9.861, 17.838], [1.123, 0.8, 21.677], [2.872, 10.186, 21.966], [4.622, 8.774, 21.484], [0.841, 3.694, 15.715], [9.875, 6.37, 23.49], [2.872, 3.563, 23.437], [8.122, 6.048, 21.681], [9.872, 8.81, 23.439], [4.621, 3.524, 21.481], [6.368, 3.562, 23.436], [6.372, 8.813, 23.442], [2.874, 1.123, 23.491], [1.274, 5.005, 17.629], [2.788, 2.391, 19.173], [8.272, 10.011, 17.898], [2.872, 4.935, 21.966], [9.872, 10.185, 21.969], [7.574, 10.019, 14.23], [9.816, 9.941, 19.837], [9.873, 3.562, 23.435], [6.371, 1.123, 23.495], [1.123, 3.525, 21.481], [9.794, 4.562, 19.801], [10.032, 2.721, 16.717], [2.873, 6.372, 23.493], [2.983, 9.925, 19.905], [8.121, 8.774, 21.484], [4.624, 0.799, 21.677], [0.936, 9.574, 15.383], [0.183, 1.923, 19.267], [4.621, 6.049, 21.678], [3.116, 7.577, 18.549], [6.372, 10.185, 21.971], [5.013, 2.038, 18.093], [1.124, 7.52, 23.064], [6.372, 6.066, 17.973], [2.394, 2.628, 16.482], [8.355, 8.547, 19.309], [8.121, 0.798, 21.682], [6.222, 7.383, 19.444], [4.623, 2.27, 23.064], [7.94, 2.047, 18.556], [8.122, 2.271, 23.066], [4.622, 7.52, 23.067], [6.371, 6.374, 23.491], [2.113, 8.057, 15.975], [4.479, 3.526, 19.347], [1.021, 9.761, 13.381], [9.873, 1.123, 23.491], [1.123, 2.272, 23.064], [8.04, 4.961, 17.744], [9.75, 10.575, 15.918], [3.042, 1.138, 17.48], [6.371, 4.936, 21.966], [3.365, 10.531, 15.659], [9.873, 4.936, 21.965], [6.338, 10.001, 19.802], [2.829, 4.853, 19.859], [5.286, 6.99, 16.528], [6.459, 0.659, 18.114], [1.125, 6.05, 21.674], [8.172, 9.163, 15.881], [2.868, 8.814, 23.436], [8.121, 3.524, 21.482], [3.95, 8.62, 16.231], [8.148, 3.777, 19.284], [7.859, 7.573, 17.465], [8.014, 9.994, 12.499], [9.321, 8.642, 12.463], [6.386, 4.481, 19.724], [9.684, 6.278, 17.123], [-0.442, 7.53, 18.885], [5.859, 6.875, 14.65], [5.484, 0.375, 14.404], [4.225, 3.661, 12.216], [6.463, 10.515, 16.285], [2.856, 5.814, 18.184], [1.159, 8.968, 19.25], [1.282, 10.462, 17.542], [6.879, 3.675, 12.426], [7.637, 7.305, 14.8], [9.99, 8.107, 15.547], [4.94, 8.542, 14.545], [4.502, 4.978, 17.944], [9.397, 6.714, 13.717]]}, "run_times": ["melt and quench of 2 cells with the learned potential PET-MAD, 64 runs (164 atoms): 2,019 to 6,539 s each on 4 vCPUs (AMD EPYC, Intel Xeon).", "r²SCAN relaxation, 128 runs (164 atoms): 152 to 1,283 s each on 16 vCPUs (AMD EPYC, Intel Xeon).", "HSE06 single point, 3 runs (164 atoms): 629 to 732 s each on 16 vCPUs (AMD EPYC)."]}